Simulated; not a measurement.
{"formula": "Li4BaYb2As4", "space_group": "Immm", "property": "relaxed structure and formation energy", "method": {"name": "r²SCAN", "program": "dft", "known_error": "On compounds other than oxides and halides in our tests, it missed measured formation enthalpies by 0.06 eV per atom and volumes by 1.6% on average. Its competing phases and elements may have used any of our builds. Put on one zero, their energies agreed within 0.13 meV per atom in nine of ten, but about one magnetic run in fifty ended in another state."}, "notes": ["A learned potential took the relaxation's first steps, and DFT finished it. No distortion of lower symmetry was looked for, except any that an order of spins or orbitals brings, so the crystal may be unstable against one.", "The values with spin–orbit coupling rest on a further run, with no atom moved and the spins started along c. All the others leave it out.", "The hull is built from a list of measured and predicted phases of these elements, in the same method. Most of those were relaxed by a learned potential and then loosely by DFT, which in a few left the potential's cell as it was.", "A label such as As1 counts that element's sites, in the structure's order.", "The formation energy is relative to bcc Li, bcc Ba, fcc Yb and black As (not its usual form).", "Our list of phases has no other structure of this formula, so none was compared.", "r²SCAN binds trivalent Yb too weakly, by about 0.6 eV for each Yb atom beyond its usual error, and divalent YbCl₂ by 0.4, in our tests against measurement.", "r²SCAN puts ytterbium's filled 4f states too high, which often closes a gap, and then makes its magnetic order unreliable."], "caution": "Some of these results are doubtful; see the notes after them.", "structure": {"cell": {"a": 4.219, "b": 7.546, "c": 14.583}, "sites": [["Li", "8l", 0, 0.3067, 0.3177], ["Ba", "2a", 0, 0, 0], ["Yb", "4j", 0.5, 0, 0.3783], ["As", "4h", 0, 0.1743, 0.5], ["As", "4i", 0, 0, 0.2287]], "relaxed_in": "r²SCAN", "before_relaxation": {"source": "a calculated one from the Open Quantum Materials Database", "space_group": "Immm", "cell": {"a": 4.304, "b": 7.336, "c": 14.704}, "sites": [["Li", "8l", 0, 0.3044, 0.3195], ["Ba", "2a", 0, 0, 0], ["Yb", "4j", 0.5, 0, 0.3733], ["As", "4h", 0, 0.1701, 0.5], ["As", "4i", 0, 0, 0.2236]]}}, "values": {"formation_energy_eV_per_atom": -1.106, "energy_above_hull_meV_per_atom": 42, "cohesive_energy_eV_per_atom": 3.28, "band_gap_eV": 0.0, "states_at_fermi_level_per_eV_per_atom": null, "unenhanced_sommerfeld_coefficient_mJ_per_K2_per_mol_of_atoms": null, "density_g_per_cm3": 5.8, "volume_Å3_per_atom": 21.1, "magnetic_order": "ferromagnetic", "kind_of_order_is_decided_in_this_method": false, "net_moment_μB_per_formula_unit": 0.36, "formation_energy_with_spin_orbit_eV_per_atom": -1.106, "band_gap_with_spin_orbit_eV": 0.0, "states_at_fermi_level_with_spin_orbit_per_eV_per_atom": null, "dimensions_of_bonding": 3, "is_polar": false, "nearest_neighbours_Å": {"As–As": 2.63, "Li–As": 2.65, "Yb–As": 3.04, "Ba–As": 3.24}, "neighbours": {"Li": "4 As (3 at 2.65 and 1 at 2.84 Å), 3 Li (1 at 2.92 and 2 at 3.01 Å) and 3 Yb (1 at 3.21 and 2 at 3.25 Å) [LiAs₄ tetrahedron, angles 99 to 116°]", "Ba": "6 As (4 at 3.24 and 2 at 3.34 Å) [BaAs₆ octahedron, angles 81 to 99°]", "Yb": "6 As (2 at 3.04 and 4 at 3.05 Å), 6 Li (2 at 3.21 and 4 at 3.25 Å) and 1 Yb at 3.55 Å", "As1": "1 As at 2.63 Å, 2 Li at 2.84 Å, 4 Yb at 3.05 Å and 2 Ba at 3.24 Å", "As2": "6 Li at 2.65 Å, 2 Yb at 3.04 Å and 1 Ba at 3.34 Å"}, "shortest_distances_of_other_pairs_Å": {"Li–Ba": 3.69}, "lowest_mixture_of_other_formulas": [{"formula": "Li3YbAs2", "space_group": "P-3m1", "share_of_atoms": 0.485, "formation_energy_eV_per_atom": -1.042, "structure_is_by_analogy": true}, {"formula": "Li4Ba3As4", "space_group": "Immm", "share_of_atoms": 0.333, "formation_energy_eV_per_atom": -1.117, "structure_is_from": "the Materials Project"}, {"formula": "Yb5As4", "space_group": "Cmce", "share_of_atoms": 0.182, "formation_energy_eV_per_atom": -1.489, "structure_is_by_analogy": true}], "energy_above_that_mixture_meV_per_atom": 42}, "notes_on_the_results": {"notes": ["Another state ties with parallel spins, which are shown by convention.", "Through its 4 As, Li shares edges with 3 Li, 2 Ba and 3 Yb, and corners with 10 Li (Li–As–Li 105 to 150°), 1 Ba and 4 Yb. Through its 6 As, Ba shares edges with 8 Li, 2 Ba and 4 Yb, and corners with 4 Li and 12 Yb. Through its 6 As, Yb shares faces with 3 Yb, edges with 6 Li, 2 Ba and 2 Yb, and corners with 8 Li and 6 Ba.", "The magnetic order is undecided, since the lowest states are too close to rank with confidence. DFT often gives a metal weak moments that the real one lacks, so this one's may not be real.", "Spin–orbit coupling takes its largest spin moment from 0.22 to 0.11 μB.", "Its moment on Yb probably comes from its 4f states lying too high, since divalent Yb has none.", "No value is given for the states at the Fermi level or the Sommerfeld coefficient, since the states vary too steeply with energy there for an average to describe them."]}, "run_times": {"relaxation_and_ground_state": ["The learned potential PET-MAD, first guess at the structure, which DFT may not use (11 atoms): 11 s on 4 vCPUs (AMD EPYC).", "r²SCAN single point, 5 runs (11 atoms): from 10 s (135 k-points, light settings) to 34 s (135 k-points, spin-polarised, light settings) on 4 vCPUs, summing to 1.8 min.", "r²SCAN single point, 11 runs (spin-polarised): from 11 s (11 atoms, 240 k-points, light settings) to 66 s (22 atoms, 240 k-points) on 16 vCPUs (Intel Xeon), summing to 4.9 min.", "r²SCAN relaxation (11 atoms, 160 k-points, spin-polarised, 6 steps): 17 s on 16 vCPUs (Intel Xeon).", "r²SCAN single point with band energies (11 atoms, 480 k-points, bands at 171 k-points, spin-polarised): 44 s on 16 vCPUs (Intel Xeon).", "r²SCAN single point with density of states (11 atoms, 80 k-points, 640-point k-mesh for the density of states, spin-polarised): 37 s on 16 vCPUs (Intel Xeon).", "r²SCAN+SOC single point with density of states (11 atoms, 80 k-points, 640-point k-mesh for the density of states): 77 s on 16 vCPUs (Intel Xeon).", "Together these used 2.2 vCPU-hours."]}}